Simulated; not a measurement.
{"formula": "Li2CeMoO4", "space_group": "I-4m2", "property": "electric field gradients and quadrupole couplings", "method": {"name": "r²SCAN+U (U = 1 eV on Ce and 2.7 eV on Mo)", "program": "dft", "known_error": "In our tests on 74 crystals, none a known magnet or with a U, 83 quadrupole couplings lay typically 10% from the measured ones, but small ones can be far off, and in four salts with nearly degenerate d orbitals Fe's Mössbauer splittings were mostly 1.6 to 3 times too large."}, "notes": ["The gradients are for atoms at rest. Vzz is the tensor's principal value of largest size. A coupling is the size of eQVzz/h, for the isotope's tabulated quadrupole moment Q (Stone, IAEA, INDC(NDS)-0833, 2021). A site's number counts its element's sites in the structure's order.", "Spin–orbit coupling is left out, which can move the gradients at and beside Ce. In our tests it moved some heavy elements' by next to nothing, and Bi's in Bi₂Se₃ by over half.", "The gradients are those of the magnetic state, whose order, uneven filling of the orbitals or slight distortion can give a site a gradient or an asymmetry that the structure's symmetry forbids. Where it makes a site's atoms differ, the largest is given. An NQR line leaves out the hyperfine field of that order, which would split it.", "The remaining notes are on the crystal's structure and ground state.", "The gap in r²SCAN+U may be too narrow, but a U on Mo or W can also open a gap in a crystal that is really a metal.", "r²SCAN+U can choose the wrong magnetic order, or give one to a crystal that really has none."], "caution": "The crystal's structure or ground state is in some doubt; see the notes after the results.", "structure": {"cell": {"a": 4.444, "c": 10.054}, "sites": [["Li", "2a", 0, 0, 0], ["Li", "2c", 0, 0.5, 0.25], ["Ce", "2b", 0, 0, 0.5], ["Mo", "2d", 0, 0.5, 0.75], ["O", "4e", 0, 0, 0.2514], ["O", "4f", 0, 0.5, 0.5382]], "relaxed_in": "r²SCAN+U (U = 1 eV on Ce and 2.7 eV on Mo)", "starting_structure": "a calculated one from the Alexandria database"}, "values": {"sites": {"Li1": {"Vzz_1e21_V_per_m2": 0.042, "asymmetry": 0.01, "Vzz_axis": "along c", "isotope": "7Li", "quadrupole_coupling_size_MHz": 0.04, "highest_NQR_line_MHz": 0.02}, "Li2": {"Vzz_1e21_V_per_m2": 0.34, "asymmetry": 0.0, "Vzz_axis": "along c", "isotope": "7Li", "quadrupole_coupling_size_MHz": 0.325, "highest_NQR_line_MHz": 0.163}, "Ce": {"Vzz_1e21_V_per_m2": null}, "Mo": {"Vzz_1e21_V_per_m2": -7.27, "asymmetry": 0.0, "isotope": "95Mo", "quadrupole_coupling_size_MHz": 3.87, "highest_NQR_line_MHz": 1.16}, "O1": {"Vzz_1e21_V_per_m2": 6.02, "asymmetry": 0.27, "isotope": "17O", "quadrupole_coupling_size_MHz": 3.73, "highest_NQR_line_MHz": 1.1}, "O2": {"Vzz_1e21_V_per_m2": -5.19, "asymmetry": 0.75, "isotope": "17O", "quadrupole_coupling_size_MHz": 3.21, "highest_NQR_line_MHz": 0.885}}}, "ground_state": {"method": "r²SCAN+U", "program": "dft", "energy_above_hull_meV_per_atom": 140, "magnetic_order": "antiferromagnetic"}, "notes_on_the_results": {"notes": ["In 10²¹ V/m², Vzz comes out as +16.9 (asymmetry 0.00) at Ce. That isn't given as a value, since the f shell may be partly filled, and this calculation can't be relied on for which of its orbitals are filled.", "The remaining notes are on the crystal's structure and ground state.", "One compound that might be among its lowest competing phases, LiCe₉Mo₁₆O₃₅ (space group C2/m, with 61 atoms in its primitive cell), went uncalculated, so the energy above the hull may be too low.", "The lowest calculated mixture of competing phases rests on the fitted energy of Mo, with which that metal's compounds are usually off by 0.1 eV for each of its atoms, and seldom by over 0.3. Alloys and other metal-rich compounds of Mo are left out in r²SCAN+U, and one of them might lower the mixture.", "The electrons with a U may settle in several states, and this is the lowest that a search found in this cell."]}, "run_times": {"this_property": ["r²SCAN+U single point with electric field gradients (16 atoms, 210 k-points, spin-polarised): 79 s on 16 vCPUs (Intel Xeon)."]}}